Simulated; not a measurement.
{"formula": "TlLuTe2", "space_group": "R-3m", "property": "point defect", "of": {"defect": "interstitial H"}, "method": {"name": "r²SCAN+rVV10 supercell at one k-point, searched from several starting structures in PBEsol, corrected for its size, and set against HSE06's band edges", "program": "VASP 6.6.1, with our DFT code for the band edges and the permittivity, and pydefect 0.10.1 for the correction", "known_error": "Hydrogen's levels were 0.07 eV from measured ones on average in eight semiconductors; formation energies were 0.5 eV off for Schottky and Frenkel pairs, nearly all in halides, and a like calculation of neutral oxygen vacancies was 0.8 eV off."}, "notes": ["Charges from +1 to −1 were calculated, in a supercell of 48 atoms whose images lie 12.1 Å apart. There, at one mean-value k-point, away from Γ, VASP relaxed eleven defect structures with PBEsol, and then, with r²SCAN+rVV10, the best at each charge that the defect held. A relaxation stops, often at its first step in the second functional, once it is predicted to gain under 4 meV more in the first or 8 meV in the second, and that gain is counted. One that runs out of steps may have up to 50 meV left. The size correction (after Kumagai and Oba) uses a static permittivity of 19 to 23 by axis.", "H₂ is taken as no richer than at 1000 K and 1 bar, and all else is at 0 K.", "Only its likeliest places were calculated, so a lower one may have been missed. Only the nearest neighbours are listed, so longer bonds may be left out.", "The remaining notes are on the crystal's structure and ground state.", "Without spin–orbit coupling, a narrow gap in r²SCAN+rVV10 of a compound of Sb, Te, Hg or Tl can be too wide as well as too narrow.", "With spin–orbit coupling a gap in r²SCAN+rVV10 is usually too narrow, so it needn't be nearer the real one than the gap without."], "structure": {"cell": {"a": 4.336, "c": 24.289}, "sites": [["Tl", "3a", 0, 0, 0], ["Lu", "3b", 0, 0, 0.5], ["Te", "6c", 0, 0, 0.2369]], "relaxed_in": "r²SCAN+rVV10", "starting_structure": "a calculated one from the Materials Project"}, "values": {"host_band_gap_eV": 0.96, "stable_charges": [0, -1], "transition_levels": [{"charges": "0/-1", "above_valence_band_eV": 0.01, "below_conduction_band_eV": 0.95, "kind": "shallow acceptor"}], "formation_energy_with_fermi_level_at_valence_band_top_eV": {"+1": 2.26, "0": 1.61, "-1": 1.62}, "formation_energy_with_fermi_level_in_mid_gap_eV": 1.14, "growth_for_these_energies": {"favours_the_defect": "most", "chemical_potentials_from_elements_at_0_K_eV": {"H": -0.71}, "in_equilibrium_with": ["H₂ gas at 1000 K and 1 bar"]}}, "ground_state": {"method": "r²SCAN+rVV10", "program": "our DFT code", "energy_above_hull_meV_per_atom": 0, "magnetic_order": "none"}, "notes_on_the_results": {"notes": ["Aligned by the mean electrostatic potential, HSE06's valence-band top lies 0.07 eV below r²SCAN+rVV10's, and its conduction-band bottom 0.16 eV above r²SCAN+rVV10's, whose gap is 0.73 eV with the supercell's settings. These values leave out spin–orbit coupling, which narrows the ground state's gap by 0.14 eV. Unless it is said below, a deep level stays put while those edges move, so its depth changes by that edge's shift.", "The level (0/−1) is shallow: no deeper state of its hole was found by a search that began in PBEsol, and a hydrogen-like model with a calculated band mass of 0.21 free-electron masses binds it by under 0.01 eV. No positive state was found to be stable in the gap (though the crossing (+1/−1) lies only 0.32 eV inside the valence band).", "At a charge of −1, it has 3 Lu at 2.23 Å and 1 Te at 2.67 Å.", "At a charge of +1 it or the atoms near it can rearrange, but the best such structure that was found misses being stable by 0.65 eV where it comes nearest: it has 1 Te at 1.77 Å."]}, "run_times": {"this_property": ["Our DFT code, r²SCAN single point, 2 runs (4 atoms): 6 s (81 k-points) and 7 s (338 k-points) on 4 vCPUs.", "Our DFT code, r²SCAN single point with band energies, 2 runs (4 atoms, 196 k-points): 7 s (bands at 14 k-points) and 10 s (bands at 99 k-points) on 4 vCPUs.", "Our DFT code, HSE06 single point with band energies (4 atoms, 108 k-points, bands at 3 k-points): 43 s on 16 vCPUs (Intel Xeon).", "Our DFT code, r²SCAN single point with band energies (4 atoms, 196 k-points, bands at 4 k-points): 11 s on 4 vCPUs (Intel Xeon).", "Our DFT code, r²SCAN DFPT Γ-point phonons, permittivity and Born charges with their ground state (4 atoms, 108 k-points, 256-point k-mesh for the density and further k-points of its own for the field's response): 3.2 min on 4 vCPUs (Intel Xeon).", "pydefect, finite-size charge corrections, 12 runs: 2 to 3 s each on 4 vCPUs (AMD EPYC), summing to 25 s.", "Its runs, timed or not, include those on the perfect crystal, and any on an element, but not those behind its hull of competing phases."]}}